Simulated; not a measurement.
{"formula": "ErVO4", "space_group": "I4_1/a", "property": "band gap", "method": {"name": "HSE06, without phonons or spin–orbit coupling", "program": "our DFT code", "known_error": "In our tests on 35 oxides of early transition metals to which it gave over 4 eV, HSE06's gap was always wider than the measured one, mostly an edge of absorption, by 1.0 eV on average."}, "notes": ["Real 4f levels can lie within the gap, and absorb light below it.", "The remaining notes are on the crystal's structure and ground state.", "The measured crystal that matches it was made under high pressure, and may be only metastable at normal pressure.", "A real form can lie above another if it is made at high pressure or temperature. DFT can also misrank two forms, as r²SCAN puts rutile above anatase, and hcp Co above bcc.", "Er is calculated as trivalent, with its 4f electrons held in the core, so their moment and levels are left out. Its PAW file is pslibrary's, regenerated with an added f projector that was set by agreement with VASP."], "values": {"band_gap_eV": 4.27, "gap_type": "direct", "valence_top_at": "Γ", "conduction_bottom_at": "Γ", "least_direct_gap_eV": 4.27}, "structure": {"origin_choice": 2, "cell": {"a": 4.989, "c": 11.062}, "sites": [["Er", "4a", 0, 0.25, 0.125], ["V", "4b", 0, 0.25, 0.625], ["O", "16f", 0.1478, 0.0052, 0.294]], "relaxed_in": "r²SCAN", "starting_structure": "a measured one from the Crystallography Open Database"}, "ground_state": {"method": "r²SCAN", "program": "our DFT code", "energy_above_hull_meV_per_atom": 22, "band_gap_eV": 3.05, "magnetic_order_without_4f_moments": "none"}, "notes_on_the_results": {"notes": ["The remaining notes are on the crystal's structure and ground state.", "The crystal lies 22 meV per atom above another structure of this formula, a measured one (COD 1527109) in space group I4_1/amd."]}, "run_times": {"this_property": ["Our DFT code, HSE06 single point with band energies (12 atoms, 4×4×4 k-mesh, bands at 2 k-points): 37 s on 16 vCPUs (AMD EPYC)."]}}